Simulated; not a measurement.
{"formula": "LuAg2", "space_group": "I4/mmm", "property": "a structure, formation energy and energy above competing phases from up to four learned potentials", "method": {"name": "a look by learned potentials, starting from the crystal as relaxed in r²SCAN", "program": "UPET 0.3.1; MACE 0.3.16; ASE 3.30", "run_in": "the learned potential PET-MAD", "as_run": ["Learned potentials relaxed the crystal again, with its symmetry kept, so the structure and all values here come from their relaxations and not from DFT's. They give no moments and no gap. This is PET-MAD's structure."], "in_general": "Up to four learned potentials, and not DFT, relax the crystal, its elements and its likeliest competing phases: PET-MAD 1.6 and PET-OMATPES, which learned r²SCAN, and PET-OMat and MACE-MPA-0, which learned PBE. The first that suits it gives the values. None has dispersion or tells magnetic orders apart. For nine in ten dense, nonmagnetic crystals, volume was within 1% of r²SCAN's, and energy above competing phases within 25 meV per atom. ASE relaxes each structure, and our own scripts compare their energies. A gas is taken as a solid, with a fixed correction to r²SCAN's gas in the potentials that learned that functional."}, "notes": ["potential | learned from | space group | volume (Å³ per atom) | formation energy (eV per atom) | height above the lowest mixture (meV per atom)", "Fixed settings of the potentials' relaxations of a crystal and its competing phases, unless a run says otherwise: BFGS moves the atoms and the cell together, in steps of up to 0.15 Å, until the forces are under 0.003 eV/Å or ten energies in a row lie within 0.04 meV per atom. It stops after 300 steps, or fewer in a cell of over 20 atoms, and has then settled only if its energy moved by under 2 meV per atom in the last fifth of those steps."], "structure": {"cell": {"a": 3.634, "c": 9.112}, "sites": [["Lu", "2a", 0, 0, 0], ["Ag", "4e", 0, 0, 0.3307]], "relaxed_in": "r²SCAN", "starting_structure": "a calculated one from the Materials Project"}, "values": {"volume_in_a_learned_potential_at_its_own_relaxed_structure_in_Å³_per_atom": 20.01, "formation_energy_in_a_learned_potential_at_its_own_relaxed_structures_in_eV_per_atom": -0.302, "energy_above_competing_phases_in_a_learned_potential_at_its_own_relaxed_structures_in_meV_per_atom": -45}, "notes_on_the_results": {"notes": ["Learned potentials relaxed the crystal again, with its symmetry kept, so the structure and all values here come from their relaxations and not from DFT's. They give no moments and no gap. This is PET-MAD's structure.", "Relaxed LuAg₂: space group I4/mmm, 3 atoms in the primitive cell, 20.01 Å³ per atom, 10.81 g/cm³", "{\"group\": \"I4/mmm\", \"cell\": {\"a\": 3.625, \"c\": 9.136}, \"sites\": [[\"Lu\", \"2a\", 0, 0, 0], [\"Ag\", \"4e\", 0, 0, 0.3298]]}", "Neighbours: Lu has 10 Ag (8 at 3.00 and 2 at 3.01 Å) and 4 Lu at 3.62 Å. Ag has 5 Ag (4 at 2.95 and 1 at 3.11 Å) and 5 Lu (4 at 3.00 and 1 at 3.01 Å).", "PET-MAD | r²SCAN | I4/mmm | 20.01 | −0.302 | −45", "PET-OMATPES | r²SCAN | I4/mmm | 19.99 | −0.345 | −57", "PET-OMat | PBE | I4/mmm | 20.49 | −0.350 | −47", "MACE-MPA-0 | PBE | I4/mmm | 20.52 | −0.352 | −48", "Each potential's energies are on its own scale. It relaxed the elements too, and the listed phases that were likeliest to compete: 5 compounds of other formulas. In PET-MAD the energy above these competing phases is −45 meV per atom, which is the height above the mixture.", "In each potential, the lowest mixture is 67% LuAg₃ (structure by analogy, space group Pmmn) and 33% LuAg (structure by analogy, space group Pm-3m), by atoms.", "Relaxing the crystal took 10 steps in PET-MAD, 9 steps in PET-OMATPES (from PET-MAD's result), 9 steps in PET-OMat and 10 steps in MACE-MPA-0."]}, "run_times": {"this_calculation": ["The learned potentials MACE-MPA-0, PET-MAD, PET-OMat and PET-OMATPES, relaxation in each, 10 runs: from 19 s (3 atoms) to 32 s (2 atoms) on 4 vCPUs, summing to 3.8 min."]}}